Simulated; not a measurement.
{"formula": "Ca5MgSe6", "space_group": "C2/m", "property": "phonon spectrum", "method": {"name": "harmonic phonons by finite displacements in r²SCAN+rVV10", "program": "The DFT code for the forces and phonopy 4.13 for the interpolation, with our own scripts for the force constants and sums", "known_error": "In our tests of r²SCAN on insulators without moments, the highest optical frequency at Γ, without any longitudinal shift, was typically 1.3% from the measured one (91 crystals) and the entropy at 298 K 1.2% (62), with nine in ten within about 6 and 4%, but one soft polar mode was 30% too low."}, "notes": ["The force constants are from frozen waves at 6 distinct wavevectors, on a superlattice that is at least 14 Å across.", "The LO–TO splitting is from Born charges and ε∞ found by perturbation theory with r²SCAN.", "The optical frequencies at Γ are without the shift of the longitudinal modes.", "The sums over the modes are given whether or not the crystal survives to each temperature, and leave out anharmonicity and thermal expansion.", "An instability between the calculated wavevectors could be missed, as could a weak one to a uniform strain.", "The Debye temperature is that of a Debye spectrum with the same mean frequency, and can lie far from the usual one, which rests on the sound waves.", "The dispersion's lines are in the reciprocal axes of the conventional cell, and run from Γ up to the wave that doubles the primitive cell. A point with * is interpolated, which is least sure for the lowest branches, and can make a real mode imaginary. At ζ = 0 the longitudinal modes have their shift for that direction.", "Wavevectors q are in the reciprocal axes of the conventional cell. After ≡ comes the shortest equivalent one.", "The remaining notes are on the crystal's structure and ground state.", "The gap in r²SCAN+rVV10 is typically 20 to 30% too narrow, by our tests."], "structure": {"cell": {"a": 7.151, "b": 12.388, "c": 7.148, "beta": 109.49}, "sites": [["Ca", "2a", 0, 0, 0], ["Ca", "4g", 0, 0.3319, 0], ["Ca", "4h", 0, 0.1663, 0.5], ["Mg", "2d", 0, 0.5, 0.5], ["Se", "4i", 0.2591, 0, 0.7428], ["Se", "8j", 0.2426, 0.3386, 0.7437]], "relaxed_in": "r²SCAN+rVV10", "starting_structure": "a calculated one from the Alexandria database"}, "values": {"has_imaginary_modes": false, "highest_frequency_cm-1": 279, "optical_frequencies_at_gamma_cm-1": [98, 101, 114, 116, 117, 119, 120, 120, 122, 128, 139, 144, 146, 148, 150, 156, 157, 157, 166, 169, 170, 181, 187, 190, 199, 201, 207, 216, 216, 218, 222, 222, 269], "highest_longitudinal_frequency_at_gamma_cm-1": 279, "frequencies_at_zone_boundary_cm-1": {"q = (1, 0, 0) ≡ (0, 1, 0)": [70, 72, 81, 86, 86, 92, 100, 118, 118, 118, 120, 122, 124, 124, 128, 140, 150, 151, 156, 157, 158, 165, 168, 171, 184, 186, 193, 200, 206, 207, 216, 220, 222, 254, 264, 269], "q = (1/2, 1/2, 0)": [71, 75, 81, 89, 101, 103, 103, 108, 112, 122, 124, 127, 129, 130, 133, 136, 137, 139, 156, 160, 161, 165, 181, 185, 188, 194, 196, 198, 199, 205, 218, 219, 228, 229, 254, 257], "q = (0, 0, 1/2)": [72, 73, 79, 79, 109, 112, 113, 113, 114, 116, 117, 118, 119, 121, 136, 141, 145, 150, 155, 155, 163, 165, 178, 180, 186, 189, 195, 199, 203, 209, 212, 219, 223, 223, 271, 278], "q = (1/2, 1/2, 1/2)": [74, 81, 86, 86, 86, 92, 93, 97, 104, 112, 118, 126, 128, 139, 140, 142, 142, 153, 157, 158, 161, 162, 170, 177, 186, 187, 189, 200, 209, 210, 212, 221, 224, 243, 245, 270], "q = (1, 0, 1/2) ≡ (0, 1, 1/2)": [80, 84, 86, 88, 92, 98, 100, 103, 105, 106, 120, 124, 131, 134, 135, 142, 144, 147, 160, 162, 167, 169, 177, 179, 189, 194, 195, 198, 199, 202, 223, 226, 230, 235, 235, 236]}, "dispersion_cm-1": {"(ζ, 0, 0)": {"ζ = 0": [0, 0, 0, 98, 101, 114, 116, 117, 119, 120, 121, 122, 128, 139, 144, 146, 150, 151, 156, 157, 165, 166, 169, 170, 182, 187, 199, 200, 201, 215, 216, 218, 222, 222, 269, 278], "ζ = 1/2*": [75, 78, 84, 85, 94, 101, 106, 112, 114, 115, 115, 118, 123, 134, 136, 142, 144, 149, 154, 161, 165, 165, 176, 180, 189, 190, 195, 198, 203, 207, 213, 221, 226, 234, 236, 272], "ζ = 1": [70, 72, 81, 86, 86, 92, 100, 118, 118, 118, 120, 122, 124, 124, 128, 140, 150, 151, 156, 157, 158, 165, 168, 171, 184, 186, 193, 200, 206, 207, 216, 220, 222, 254, 264, 269]}, "(0, ζ, 0)": {"ζ = 0": [0, 0, 0, 98, 101, 114, 116, 117, 119, 120, 120, 122, 128, 139, 146, 148, 148, 150, 156, 157, 158, 166, 169, 181, 183, 187, 190, 199, 207, 215, 216, 218, 221, 222, 269, 278], "ζ = 1/2*": [36, 44, 65, 92, 98, 102, 107, 111, 113, 115, 124, 126, 128, 130, 138, 149, 151, 152, 154, 156, 157, 165, 169, 179, 180, 189, 192, 196, 206, 208, 212, 216, 237, 250, 254, 273], "ζ = 1": [70, 72, 81, 86, 86, 92, 100, 118, 118, 118, 120, 122, 124, 124, 128, 140, 150, 151, 156, 157, 158, 165, 168, 171, 184, 186, 193, 200, 206, 207, 216, 220, 222, 254, 264, 269]}, "(0, 0, ζ)": {"ζ = 0": [0, 0, 0, 98, 101, 114, 116, 117, 119, 120, 121, 122, 128, 139, 144, 146, 150, 151, 156, 157, 166, 166, 169, 170, 182, 187, 199, 201, 204, 214, 215, 216, 222, 222, 268, 279], "ζ = 1/4*": [40, 40, 61, 95, 97, 114, 114, 116, 116, 118, 118, 121, 121, 137, 140, 142, 151, 152, 157, 157, 162, 163, 171, 178, 184, 188, 200, 200, 202, 211, 211, 218, 220, 226, 269, 278], "ζ = 1/2": [72, 73, 79, 79, 109, 112, 113, 113, 114, 116, 117, 118, 119, 121, 136, 141, 145, 150, 155, 155, 163, 165, 178, 180, 186, 189, 195, 199, 203, 209, 212, 219, 223, 223, 271, 278]}}, "density_of_states": {"bin_width_cm-1": 20, "percent_of_modes": [0, 0, 1, 4, 10, 13, 13, 14, 10, 11, 11, 5, 4, 3]}, "mean_frequency_cm-1": 155, "mean_frequency_by_element_cm-1": {"Ca": 182, "Mg": 167, "Se": 131}, "debye_temperature_of_the_mean_frequency_K": 298, "widest_gap_cm-1": 0, "zero_point_energy_meV_per_atom": 28.9, "vibrational_free_energy_meV_per_atom": {"50 K": 28, "100 K": 25, "200 K": 5, "298 K": -25, "600 K": -162, "1000 K": -403}, "vibrational_entropy_J_per_K_mol_atoms": {"50 K": 3.0, "100 K": 11.4, "200 K": 25.2, "298 K": 34.4, "600 K": 51.3, "1000 K": 64.0}, "isochoric_heat_capacity_J_per_K_mol_atoms": {"50 K": 7.3, "100 K": 16.6, "200 K": 22.3, "298 K": 23.7, "600 K": 24.6, "1000 K": 24.8}, "isochoric_specific_heat_at_298_K_J_per_g_K": 0.407, "mean_on_site_force_constant_N_per_m": {"Ca": 85, "Mg": 42, "Se": 88}, "rms_displacement_along_one_axis_at_298_K_Å": {"Ca": 0.095, "Mg": 0.12, "Se": 0.091}, "rms_displacement_along_one_axis_at_0_K_Å": {"Ca": 0.051, "Mg": 0.067, "Se": 0.043}, "rms_displacement_by_axis_at_298_K_Å": {"Ca": {"a": 0.095, "b": 0.095, "c": 0.095}, "Mg": {"a": 0.12, "b": 0.12, "c": 0.12}, "Se": {"a": 0.091, "b": 0.09, "c": 0.091}}}, "ground_state": {"method": "r²SCAN+rVV10", "program": "dft", "energy_above_hull_meV_per_atom": 19, "magnetic_order": "none"}, "notes_on_the_results": {"notes": ["The zone's boundary is listed only where a wave doubles the cell. The softest mode there has 66% of its kinetic energy on Se and 34% on Ca.", "The spectrum has no gap wider than 6 cm⁻¹."]}, "run_times": {"this_property": ["r²SCAN+rVV10 single point (12 atoms, 4×4×4 k-mesh): 24 s on 4 vCPUs (AMD EPYC).", "r²SCAN+rVV10 single point, 99 runs: from 9 s (12 atoms, 4×4×4 k-mesh) to 23 s (24 atoms, 32 k-points) on 16 vCPUs (AMD EPYC), summing to 28 min.", "r²SCAN DFPT permittivity and Born charges with their ground state (12 atoms, 36 k-points, further k-points of its own for the field's response): 35 s on 16 vCPUs (AMD EPYC).", "phonopy, phonon spectrum and thermal properties from given force constants (12 atoms): 4 s on 4 vCPUs (AMD EPYC).", "phonopy, phonon density of states from given force constants (12 atoms): 3 s on 4 vCPUs (AMD EPYC).", "phonopy, phonon dispersion from given force constants (12 atoms): 2 s on 4 vCPUs (AMD EPYC).", "Together these used 7.6 vCPU-hours."]}}